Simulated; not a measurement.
{"formula": "YNiIr2Si2", "space_group": "Imma", "property": "relaxed structure and formation energy", "method": {"name": "r²SCAN", "program": "our DFT code", "known_error": "On alloys and other crystals with few anions or none in our tests, it missed measured formation enthalpies by 0.05 eV per atom and volumes by 1.5% on average. Its competing phases and elements may have used any of our builds. Put on one zero, their energies agreed within 0.13 meV per atom in nine of ten, but about one magnetic run in fifty ended in another state."}, "notes": ["A learned potential took the relaxation's first steps, and DFT finished it. No distortion of lower symmetry was looked for, except any that an order of spins or orbitals brings, so the crystal may be unstable against one.", "The values with spin–orbit coupling rest on a further run, with no atom moved. All the others leave it out. In our tests on six compounds, our DFT code and VASP differed by 0.01 eV per atom on average in the coupling's effect on the formation energy.", "The hull is built from a list of measured and predicted phases of these elements, in the same method. Most of those were relaxed by a learned potential and then loosely by DFT, which in a few left the potential's cell as it was.", "In our tests the cohesive energies of 22 transition metals missed by 0.4 eV per atom on average, and a compound carries its elements' errors in proportion.", "The states at the Fermi level are averaged over about 0.1 eV.", "The formation energy is relative to hcp Y (ferromagnetic in r²SCAN, unlike the real metal; the moments lower that metal by about 40 meV per Y atom), ferromagnetic fcc Ni, fcc Ir and diamond Si.", "Our list of phases has no other structure of this formula, so none was compared."], "values": {"formation_energy_eV_per_atom": -0.974, "energy_above_hull_meV_per_atom": 24, "cohesive_energy_eV_per_atom": 6.37, "band_gap_eV": 0.0, "states_at_fermi_level_per_eV_per_atom": 0.31, "unenhanced_sommerfeld_coefficient_mJ_per_K2_per_mol_of_atoms": 0.74, "density_g_per_cm3": 10.76, "volume_Å3_per_atom": 15.13, "magnetic_order": "none", "formation_energy_with_spin_orbit_eV_per_atom": -0.959, "band_gap_with_spin_orbit_eV": 0.0, "states_at_fermi_level_with_spin_orbit_per_eV_per_atom": 0.31, "dimensions_of_bonding": 3, "is_polar": false, "nearest_neighbours_Å": {"Ni–Si": 2.33, "Ir–Si": 2.43, "Y–Ir": 3.02}, "neighbours": {"Y": "8 Ir (4 at 3.02 and 4 at 3.41 Å), 6 Si (2 at 3.05, 2 at 3.10 and 2 at 3.26 Å), 4 Ni (2 at 3.18 and 2 at 3.45 Å) and 2 Y at 3.60 Å", "Ni": "4 Si at 2.33 Å, 4 Ir at 2.67 Å and 4 Y (2 at 3.18 and 2 at 3.45 Å)", "Ir": "4 Si (2 at 2.43 and 2 at 2.44 Å), 2 Ni at 2.67 Å, 3 Ir (2 at 2.83 and 1 at 3.15 Å) and 4 Y (2 at 3.02 and 2 at 3.41 Å)", "Si": "2 Ni at 2.33 Å, 4 Ir (2 at 2.43 and 2 at 2.44 Å), 2 Si at 2.75 and 2.93 Å and 3 Y (1 at 3.05, 1 at 3.10 and 1 at 3.26 Å)"}, "shortest_distances_of_other_pairs_Å": {"Ni–Ni": 3.59}, "lowest_mixture_of_other_formulas": [{"formula": "YIr2Si2", "space_group": "I4/mmm", "share_of_atoms": 0.556, "formation_energy_eV_per_atom": -1.175, "structure_is_from": "the Materials Project"}, {"formula": "Ni3Si", "space_group": "Pm-3m", "share_of_atoms": 0.222, "formation_energy_eV_per_atom": -0.437, "structure_is_from": "the Materials Project"}, {"formula": "YIr2Si", "space_group": "I4_1/amd", "share_of_atoms": 0.222, "formation_energy_eV_per_atom": -1.115, "structure_is_by_analogy": true}], "energy_above_that_mixture_meV_per_atom": 24}, "structure": {"cell": {"a": 7.171, "b": 9.066, "c": 5.584}, "sites": [["Y", "4e", 0, 0.25, 0.7213], ["Ni", "4c", 0.25, 0.25, 0.25], ["Ir", "8f", 0.2805, 0, 0], ["Si", "8h", 0, 0.0881, 0.2001]], "relaxed_in": "r²SCAN", "before_relaxation": {"source": "a calculated one, made by putting other elements into a structure from the Materials Project or the Crystallography Open Database and relaxing it with the learned potential PET-OMat", "space_group": "Imma", "cell": {"a": 7.237, "b": 9.112, "c": 5.597}, "sites": [["Y", "4e", 0, 0.25, 0.721], ["Ni", "4c", 0.25, 0.25, 0.25], ["Ir", "8f", 0.2811, 0, 0], ["Si", "8h", 0, 0.0885, 0.1997]]}}, "notes_on_the_results": {"notes": ["No lower state came from starting with parallel or opposed spins."]}, "run_times": {"relaxation_and_ground_state": ["Our DFT code, r²SCAN single point, 11 runs: from 9 s (12 atoms, 48 k-points, spin-polarised) to 98 s (24 atoms, 96 k-points, spin-polarised, light settings) on 4 vCPUs, summing to 5.9 min.", "Our DFT code, r²SCAN single point (24 atoms, 120 k-points, spin-polarised, light settings): 3 s on one H100 GPU.", "Our DFT code, r²SCAN relaxation (12 atoms, 240 k-points, 6 steps): 53 s on 4 vCPUs (Intel Xeon Platinum 8375C).", "Our DFT code, r²SCAN single point with band energies (12 atoms, 288 k-points, bands at 195 k-points): 71 s on 4 vCPUs (Intel Xeon Platinum 8375C).", "Our DFT code, r²SCAN single point with density of states (12 atoms, 128 k-points, 1,024-point k-mesh for the density of states): 24 s on 4 vCPUs (Intel Xeon 6975P-C).", "Our DFT code, r²SCAN+SOC single point with density of states (12 atoms, 128 k-points, 1,024-point k-mesh for the density of states): 31 s on 16 vCPUs (AMD EPYC).", "Together these used 42 vCPU-minutes and 3 s of an H100."]}}